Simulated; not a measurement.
{"series": "A metal's adatom takes a ligand from the terrace and desorbs (the metal and its face: Ni on Ni(111); the element that it takes: Br; its other ligands, which are O atoms: 0; the atoms of that element on the cell's terrace: 1)", "what_changes": "the atoms of that element that it already has", "about": "These values are gathered from the members' own records, and the series may have further members that aren't given here. A pair of members is compared in the methods that have both. The methods disagree on it if two put it in opposite orders, each by more than any stated margin, and it's otherwise too close to tell if one is within that margin. Signs are counted likewise. A percentage is null where the mean size is within the margin. Agreement between methods doesn't show that they're right.", "quantities": [{"quantity": "the barrier to the ligand's uptake, from the lowest earlier minimum, in eV", "methods_and_checks": ["Plane-wave PAW DFT on slabs in the DFT code, with no zero-point terms. A learned potential proposed the structures, r²SCAN+rVV10 converged them, and any other method is a single point on those. This sort of step hasn't been checked against measurements. In a related check of 14 measured bonds of H, O, Cl and I atoms to metals, r²SCAN+rVV10 overbound by a mean 12% (28% in the four with a halogen), where RPBE erred by 5%. The methods' agreement is therefore also counted without them. Each member's path starts from just one arrangement. So a difference of several tenths of an eV, or as much as a barrier itself, may only reflect the side from which the ligand comes, or a missed path."], "members": [{"member": "0", "note": "Its own record lists a doubt.", "r²SCAN+rVV10": 0.13, "rev-vdW-DF2": 0.13, "RPBE": 0.13}, {"member": "1", "note": "Its own record lists a doubt. The barrier counts from before a move of 2.1 Å to the path's start, whose own saddle wasn't located. ", "r²SCAN+rVV10": 0.09, "rev-vdW-DF2": 0.07, "RPBE": 0.06}], "agreement": {"margin": 0.03, "rev-vdW-DF2 against r²SCAN+rVV10": {"on_each_member's_sign": {"agree": 2, "disagree": 0}, "on_each_pair's_order": {"agree": 1, "disagree": 0}, "mean_difference": -0.01, "mean_absolute_difference_as_percent_of_the_mean_size": 9.1, "mean_absolute_difference_in_changes_between_members_as_percent_of_their_mean_size": 50.0}, "RPBE against r²SCAN+rVV10": {"on_each_member's_sign": {"agree": 2, "disagree": 0}, "on_each_pair's_order": {"agree": 1, "disagree": 0}, "mean_difference": -0.015, "mean_absolute_difference_as_percent_of_the_mean_size": 13.6, "mean_absolute_difference_in_changes_between_members_as_percent_of_their_mean_size": 75.0}}}, {"quantity": "the reaction energy of the ligand's uptake, to the lowest adsorbed product found, in eV", "methods_and_checks": ["Plane-wave PAW DFT on slabs in the DFT code, with no zero-point terms. A learned potential proposed the structures, r²SCAN+rVV10 converged them, and any other method is a single point on those. This sort of step hasn't been checked against measurements. In a related check of 14 measured bonds of H, O, Cl and I atoms to metals, r²SCAN+rVV10 overbound by a mean 12% (28% in the four with a halogen), where RPBE erred by 5%. The methods' agreement is therefore also counted without them."], "members": [{"member": "0", "note": "Its own record lists a doubt.", "r²SCAN+rVV10": 0.03, "rev-vdW-DF2": 0.03, "RPBE": -0.01}, {"member": "1", "note": "Its own record lists a doubt.", "r²SCAN+rVV10": -0.1, "rev-vdW-DF2": -0.15, "RPBE": -0.11}], "agreement": {"margin": 0.03, "rev-vdW-DF2 against r²SCAN+rVV10": {"on_each_member's_sign": {"agree": 1, "disagree": 0, "too_close_to_tell": 1}, "on_each_pair's_order": {"agree": 1, "disagree": 0}, "mean_difference": -0.025, "mean_absolute_difference_as_percent_of_the_mean_size": 38.5, "mean_absolute_difference_in_changes_between_members_as_percent_of_their_mean_size": 38.5}, "RPBE against r²SCAN+rVV10": {"on_each_member's_sign": {"agree": 1, "disagree": 0, "too_close_to_tell": 1}, "on_each_pair's_order": {"agree": 1, "disagree": 0}, "mean_difference": -0.025, "mean_absolute_difference_as_percent_of_the_mean_size": 38.5, "mean_absolute_difference_in_changes_between_members_as_percent_of_their_mean_size": 23.1}}}, {"quantity": "the desorption energy of the lowest adsorbed product found, in eV", "methods_and_checks": ["Plane-wave PAW DFT on slabs in the DFT code, with no zero-point terms. A learned potential proposed the structures, r²SCAN+rVV10 converged them, and any other method is a single point on those. This sort of step hasn't been checked against measurements. In a related check of 14 measured bonds of H, O, Cl and I atoms to metals, r²SCAN+rVV10 overbound by a mean 12% (28% in the four with a halogen), where RPBE erred by 5%. The methods' agreement is therefore also counted without them."], "members": [{"member": "0", "note": "Its own record lists a doubt.", "r²SCAN+rVV10": 3.66, "rev-vdW-DF2": 3.42, "RPBE": 2.41}, {"member": "1", "note": "Its own record lists a doubt.", "r²SCAN+rVV10": 3.49, "rev-vdW-DF2": 3.36, "RPBE": 1.93}], "agreement": {"margin": 0.03, "all methods but RPBE": {"on_each_member's_sign": {"agree": 2, "disagree": 0}, "on_each_pair's_order": {"agree": 1, "disagree": 0}}, "all methods": {"on_each_member's_sign": {"agree": 2, "disagree": 0}, "on_each_pair's_order": {"agree": 1, "disagree": 0}}, "rev-vdW-DF2 against r²SCAN+rVV10": {"on_each_member's_sign": {"agree": 2, "disagree": 0}, "on_each_pair's_order": {"agree": 1, "disagree": 0}, "mean_difference": -0.185, "mean_absolute_difference_as_percent_of_the_mean_size": 5.2, "mean_absolute_difference_in_changes_between_members_as_percent_of_their_mean_size": 64.7}, "RPBE against r²SCAN+rVV10": {"on_each_member's_sign": {"agree": 2, "disagree": 0}, "on_each_pair's_order": {"agree": 1, "disagree": 0}, "mean_difference": -1.41, "mean_absolute_difference_as_percent_of_the_mean_size": 39.3, "mean_absolute_difference_in_changes_between_members_as_percent_of_their_mean_size": 182.4}}}, {"quantity": "the reaction energy, to the product in the gas, in eV", "methods_and_checks": ["Plane-wave PAW DFT on slabs in the DFT code, with no zero-point terms. A learned potential proposed the structures, r²SCAN+rVV10 converged them, and any other method is a single point on those. This sort of step hasn't been checked against measurements. In a related check of 14 measured bonds of H, O, Cl and I atoms to metals, r²SCAN+rVV10 overbound by a mean 12% (28% in the four with a halogen), where RPBE erred by 5%. The methods' agreement is therefore also counted without them."], "members": [{"member": "0", "note": "Its own record lists a doubt.", "r²SCAN+rVV10": 3.69, "rev-vdW-DF2": 3.45, "RPBE": 2.41}, {"member": "1", "note": "Its own record lists a doubt.", "r²SCAN+rVV10": 3.39, "rev-vdW-DF2": 3.21, "RPBE": 1.82}], "agreement": {"margin": 0.03, "all methods but RPBE": {"on_each_member's_sign": {"agree": 2, "disagree": 0}, "on_each_pair's_order": {"agree": 1, "disagree": 0}}, "all methods": {"on_each_member's_sign": {"agree": 2, "disagree": 0}, "on_each_pair's_order": {"agree": 1, "disagree": 0}}, "rev-vdW-DF2 against r²SCAN+rVV10": {"on_each_member's_sign": {"agree": 2, "disagree": 0}, "on_each_pair's_order": {"agree": 1, "disagree": 0}, "mean_difference": -0.21, "mean_absolute_difference_as_percent_of_the_mean_size": 5.9, "mean_absolute_difference_in_changes_between_members_as_percent_of_their_mean_size": 20.0}, "RPBE against r²SCAN+rVV10": {"on_each_member's_sign": {"agree": 2, "disagree": 0}, "on_each_pair's_order": {"agree": 1, "disagree": 0}, "mean_difference": -1.42, "mean_absolute_difference_as_percent_of_the_mean_size": 40.3, "mean_absolute_difference_in_changes_between_members_as_percent_of_their_mean_size": 96.7}}}]}